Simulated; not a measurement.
{"formula": "Pu(SO4)2", "space_group": "R3", "property": "magnetic ordering temperature, exchange couplings and magnons", "method": {"name": "r²SCAN+U (U = 1 eV on Pu) fit to collinear orders' energies, with a classical Monte Carlo", "program": "The DFT code and UppASD 6.0.2", "known_error": "Our tests had too few crystals with such spins to give its error."}, "notes": ["The couplings are from the energies of collinear orders, with the relaxed crystal held. 13 runs were made, in cells of up to 66 atoms. The k-meshes have 12 to 25 points.", "The Curie–Weiss temperature is much rougher than an ordering temperature, and can have the wrong sign where couplings compete.", "With the same couplings, quantum spins S would have mean-field and Curie–Weiss temperatures (S + 1)/S times as large as these classical ones.", "With a U the couplings and magnons may still be too strong. Classical spins order too low, which can hide that in the temperature.", "An element's sites are numbered as they come in the structure.", "The remaining notes are on the crystal's structure and ground state.", "r²SCAN+U can choose the wrong magnetic order, or give one to a crystal that really has none."], "caution": "The crystal's structure or ground state is in some doubt; see the notes after the results.", "structure": {"cell": {"a": 8.422, "c": 26.446}, "sites": [["Pu", "3a", 0, 0, 0], ["Pu", "3a", 0, 0, 0.1937], ["Pu", "3a", 0, 0, 0.4897], ["S", "9b", 0.0047, 0.2962, 0.0973], ["S", "9b", 0.047, 0.6632, 0.2574], ["O", "9b", 0.0559, 0.2219, 0.4312], ["O", "9b", 0.0653, 0.8377, 0.5447], ["O", "9b", 0.08, 0.2441, 0.1431], ["O", "9b", 0.0681, 0.2351, 0.052], ["O", "9b", 0.1147, 0.2598, 0.766], ["O", "9b", 0.1439, 0.7254, 0.9043], ["O", "9b", 0.1744, 0.7488, 0.6166], ["O", "9b", 0.1943, 0.7831, 0.2892]], "relaxed_in": "r²SCAN+U (U = 1 eV on Pu)", "starting_structure": "a guess, made by putting other elements into another crystal's structure, and relaxing or resizing it with learned potentials"}, "values": {"curie_temperature_K": null}, "ground_state": {"method": "r²SCAN+U", "program": "dft", "energy_above_hull_meV_per_atom": 0, "magnetic_order": "ferromagnetic"}, "notes_on_the_results": {"notes": ["Because of the f moments of Pu, none of the figures below is given as a value.", "They are fitted to E = −Σ J e·e over pairs of unit vectors, so a positive J favours parallel spins. There are 7 couplings, out to 8.4 Å, which take in those of longer bonds. Of the couplings, 2 are too small to tell from none, and taken as none. The fit has no separate term for 2 bonds within that reach, the shortest at 8.42 Å, so their couplings are either missing or taken in by others. The fit misses the energies by 0.00 meV per spin, where those energies span 2.3 meV per spin. The spins are Pu1 4.0, Pu2 4.0 and Pu3 4.0 μB, by the orders' net moments. Spin–orbit coupling is left out, and the functional describes the f moments of Pu badly, so what follows may be far from the truth.", "The chief couplings in meV, each with the first atom's number of such neighbours: Pu2–Pu3 +0.21 (3 at 4.96 Å); Pu1–Pu2 −0.21 (1 at 5.12 Å), +0.25 (3 at 6.11 Å); Pu1–Pu3 +0.43 (3 at 6.38 Å), +0.51 (3 at 6.75 Å).", "All of one atom's couplings add up to: Pu1 +3.39, Pu2 +1.19, Pu3 +3.47 meV.", "In the model this order is stable against every small turn, so no spiral, canting or other order lies lower.", "In a classical Monte Carlo (UppASD) it orders at 8.7 K, against 12 K in mean field. The Curie–Weiss temperature is +10 K for these classical spins.", "Magnons, by UppASD's linear spin-wave theory without anisotropy: their band is 3.1 meV wide, and the stiffness D of ħω = Dq² is 8.2 meV Å². That is an exchange stiffness A of 0.07 pJ/m.", "The remaining notes are on the crystal's structure and ground state.", "The crystal's relaxation moved far from the starting structure.", "The ground state's moments on plutonium are the spins alone, without the orbital moments that spin–orbit coupling brings. The real moments on plutonium, and their order, may be quite different, or they may vanish."]}, "run_times": {"this_property": ["r²SCAN+U single point, 13 runs (spin-polarised): from 31 s (33 atoms, 25 k-points) to 5.3 min (66 atoms, 12 k-points) on 16 vCPUs, summing to 35 min.", "UppASD, classical Heisenberg Monte Carlo temperature scan with the model's ground state and spin waves (3 spins and 13 couplings per cell, supercells of some thousands of spins): 14 s on 16 vCPUs (Intel Xeon).", "Together these used 9.3 vCPU-hours."]}}